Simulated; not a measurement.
{"formula": "Zn4In2O7", "space_group": "P6_3/mmc", "property": "dielectric response", "method": {"name": "r²SCAN perturbation theory, at 0 K", "program": "dft", "known_error": "In our tests against measurements, in r²SCAN, electronic permittivities of main-group and closed-shell compounds were typically 4% too high (65 crystals), and static ones under 20 were 4% off (85, mostly measured at room temperature)."}, "notes": ["In our tests on crystals that have gaps under 1.5 eV and no Pb or Bi, the electronic permittivity was up to 40% off.", "The indices and the reflectance, at normal incidence, hold well below the gap and above the vibrations, and the polarisability is by Clausius and Mossotti's relation. A single permittivity is a mean over directions, and the single index and the reflectance follow from the mean electronic permittivity. The principal indices are listed lowest first, and the birefringence is their spread.", "Tensors have x along a and y in the plane of a and b, and a Born tensor is that of the atom at its site's listed position, with a row for each direction of the field. An element's sites are numbered in the structure's order.", "The listed frequencies are harmonic, at Γ and transverse, with each degenerate set given once. Stability away from Γ wasn't calculated.", "The remaining notes are on the crystal's structure and ground state.", "The gap of an oxide of Zn, Cd, In or tetravalent Sn in r²SCAN is often half the real one."], "caution": "Some of these results are doubtful; see the notes after them.", "values": {"static_permittivity": 13.3, "electronic_permittivity": 4.46, "ionic_permittivity": 8.8, "refractive_index": 2.11, "principal_refractive_indices": [2.1, 2.119, 2.119], "birefringence": 0.019, "reflectance_below_the_gap": 0.128, "electronic_polarisability_Å3_per_formula_unit": 21.0, "static_permittivity_tensor": [[11.0, 0, 0], [0, 11.0, 0], [0, 0, 17.8]], "electronic_permittivity_tensor": [[4.49, 0, 0], [0, 4.49, 0], [0, 0, 4.41]], "born_charges_e": [{"site": "Zn1", "mean": 2.14, "tensor": [[2.11, 0, 0], [0, 2.11, 0], [0, 0, 2.22]]}, {"site": "Zn2", "mean": 2.2, "tensor": [[2.15, 0, 0], [0, 2.15, 0], [0, 0, 2.3]]}, {"site": "In1", "mean": 3.22, "tensor": [[3.54, 0, 0], [0, 3.54, 0], [0, 0, 2.57]]}, {"site": "In2", "mean": 3.02, "tensor": [[2.91, 0, 0], [0, 2.91, 0], [0, 0, 3.24]]}, {"site": "O1", "mean": -2.1, "tensor": [[-2.29, 0, 0], [0, -2.29, 0], [0, 0, -1.74]]}, {"site": "O2", "mean": -2.14, "tensor": [[-2.15, 0, 0], [0, -2.15, 0], [0, 0, -2.14]]}, {"site": "O3", "mean": -2.15, "tensor": [[-2.08, 0, 0], [0, -2.08, 0], [0, 0, -2.27]]}, {"site": "O4", "mean": -2.12, "tensor": [[-2.11, 0, 0], [0, -2.11, 0], [0, 0, -2.14]]}], "infrared_active_frequencies_cm-1": [47, 80, 90, 105, 184, 210, 249, 321, 339, 358, 423, 536, 597, 736], "permittivity_that_each_adds": [0.2, 0.01, 1.77, 0.01, 0.76, 1.1, 0.01, 3.12, 0.74, 0.11, 0.81, 0.01, 0.02, 0.13], "other_optical_frequencies_cm-1": [26, 29, 58, 59, 61, 70, 73, 92, 93, 105, 132, 166, 169, 224, 229, 247, 265, 321, 326, 326, 339, 342, 342, 358, 358, 359, 509, 509, 524, 556, 556, 556, 612, 625, 625, 736], "highest_polar_longitudinal_frequency_cm-1": 759}, "structure": {"cell": {"a": 3.388, "c": 33.008}, "sites": [["Zn", "4e", 0, 0, 0.1665], ["Zn", "4f", "1/3", "2/3", 0.0906], ["In", "2a", 0, 0, 0], ["In", "2c", "1/3", "2/3", 0.25], ["O", "2b", 0, 0, 0.25], ["O", "4e", 0, 0, 0.1071], ["O", "4f", "1/3", "2/3", 0.0314], ["O", "4f", "1/3", "2/3", 0.1836]], "relaxed_in": "r²SCAN", "starting_structure": "a calculated one from the Alexandria database"}, "ground_state": {"method": "r²SCAN", "program": "dft", "energy_above_hull_meV_per_atom": 79, "magnetic_order": "none"}, "notes_on_the_results": {"notes": ["The k-mesh may be coarse for the vibrations. It wasn't refined further, since a small error in their forces would change the static permittivity by under 4%.", "The least direct gap is only 1.13 eV in r²SCAN, whose gaps are usually too narrow, so the electronic permittivity and the figures that grow with it may be too large. In our tests r²SCAN's ε∞ was 7% above measurement in GaAs, but 29% in Cu₂O, whose band edge has d states.", "Of the 8.80 that the ions add to the mean permittivity, 3.12 comes from the vibration at 321 cm⁻¹ (kinetic energy 80% O and 14% In), 1.77 from that at 90 cm⁻¹ (55% In, 29% O and 16% Zn) and 1.10 from that at 210 cm⁻¹ (50% In and 41% O). The lowest vibration that adds 0.1 or more is at 47 cm⁻¹ (67% In, 17% O and 17% Zn), and adds 0.20. The polar vibrations' mean frequency, weighted by what each adds and taken over inverse squares, is 148 cm⁻¹.", "The lowest optical vibration's kinetic energy is 48% Zn, 36% In and 16% O, and the highest one's 89% O and 11% In.", "The structure's symmetry forbids piezoelectricity."]}, "run_times": {"this_property": ["r²SCAN DFPT Γ-point phonons, permittivity and Born charges with their ground state (26 atoms, 81 k-points, further k-points of its own for the field's response): 2.8 min on 16 vCPUs (AMD EPYC)."]}}